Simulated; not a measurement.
{"series": "added S, on bare Ge(100), with buckled dimers (p(2×2))", "what_changes": "the coverage", "about": "These values are gathered from the members' own records, and the series may have further members that aren't given here. A pair of members is compared in the methods that have both. The methods disagree on it if two put it in opposite orders, each by more than any stated margin, and it's otherwise too close to tell if one is within that margin. Signs are counted likewise. A percentage is null where the mean size is within the margin. Agreement between methods doesn't show that they're right.", "quantities": [{"quantity": "the mean energy of 1/2 S₂(g) → S(surface), in eV", "methods_and_checks": ["r²SCAN+rVV10, on the lowest structures that a search on learned potentials and DFT's relaxations found. A mean or a change counts from the starting surface. RPBE, rev-vdW-DF2 and HSE06 are single points on the r²SCAN+rVV10 structures and lattice, and of those only rev-vdW-DF2 has dispersion. The cell keeps the untreated lattice, so a modified layer can be strained. Energies have no zero-point, thermal or spin–orbit terms, and none is a barrier. Against measurements, r²SCAN+rVV10 overbound atoms on metals by a mean 12% of their bonds (28% for halogens), where RPBE erred by 5%, and its shifts of levels were off by 38%. Both missed our marks. No binding energy was checked on a semiconductor."], "members": [{"member": "0.8 per nm², or 1/8 for each (1×1) cell of the unreconstructed face", "note": "The added atoms lie on the surface, and break none of its back bonds.", "r²SCAN+rVV10": -1.64, "RPBE": -1.09, "rev-vdW-DF2": -1.41, "HSE06": -1.49}, {"member": "1.6 per nm², or 1/4 for each (1×1) cell of the unreconstructed face", "note": "Back bonds broken in the cell: 3. Added atoms that lie beneath a neighbour: 0. Atoms other than H, N, O, S and halogens that lie over 1.2 Å from the starting places that they best match: 1 Ge (up to 5.7 Å; 1 lifted by over 1.5 Å, and at most 2.7). New bonds among the surface's own atoms: 1 Ge–Ge.", "r²SCAN+rVV10": -1.73, "RPBE": -1.46, "rev-vdW-DF2": -1.74, "HSE06": -1.61}, {"member": "3.1 per nm², or 1/2 for each (1×1) cell of the unreconstructed face", "note": "Back bonds broken in the cell: 2. Added atoms that lie beneath a neighbour: 0.", "r²SCAN+rVV10": -1.78, "RPBE": -1.32, "rev-vdW-DF2": -1.65, "HSE06": -1.6}, {"member": "6.3 per nm², or 1 for each (1×1) cell of the unreconstructed face", "note": "Back bonds broken in the cell: 6. Added atoms that lie beneath a neighbour: 0. Atoms other than H, N, O, S and halogens that lie over 1.2 Å from the starting places that they best match: 3 Ge (up to 4.6 Å). New bonds among the surface's own atoms: 1 Ge–Ge.", "r²SCAN+rVV10": -1.85, "RPBE": -1.36, "rev-vdW-DF2": -1.71, "HSE06": -1.68}, {"member": "9.4 per nm², or 3/2 for each (1×1) cell of the unreconstructed face", "note": "Back bonds broken in the cell: 9. Added atoms that lie beneath a neighbour: 1. Atoms other than H, N, O, S and halogens that lie over 1.2 Å from the starting places that they best match: 3 Ge (up to 3.3 Å; 2 lifted by over 1.5 Å, and at most 2.1). New bonds among the surface's own atoms: 1 Ge–Ge.", "r²SCAN+rVV10": -1.7, "RPBE": -1.19, "rev-vdW-DF2": -1.56, "HSE06": -1.52}, {"member": "12.5 per nm², or 2 for each (1×1) cell of the unreconstructed face", "note": "Back bonds broken in the cell: 15. Added atoms that lie beneath a neighbour: 6. Atoms other than H, N, O, S and halogens that lie over 1.2 Å from the starting places that they best match: 6 Ge (up to 7.8 Å; 6 lifted by over 1.5 Å, and at most 6.1). New bonds among the surface's own atoms: 2 Ge–Ge.", "r²SCAN+rVV10": -1.58, "RPBE": -1.22, "rev-vdW-DF2": -1.47, "HSE06": -1.49}], "agreement": {"margin": 0.03, "all methods": {"on_each_member's_sign": {"agree": 6, "disagree": 0}, "on_each_pair's_order": {"agree": 9, "disagree": 3, "too_close_to_tell": 3}}, "RPBE against r²SCAN+rVV10": {"on_each_member's_sign": {"agree": 6, "disagree": 0}, "on_each_pair's_order": {"agree": 10, "disagree": 3, "too_close_to_tell": 2}, "mean_difference": 0.44, "mean_absolute_difference_as_percent_of_the_mean_size": 25.7, "mean_absolute_difference_in_changes_between_members_as_percent_of_their_mean_size": 104.4}, "rev-vdW-DF2 against r²SCAN+rVV10": {"on_each_member's_sign": {"agree": 6, "disagree": 0}, "on_each_pair's_order": {"agree": 11, "disagree": 2, "too_close_to_tell": 2}, "mean_difference": 0.123, "mean_absolute_difference_as_percent_of_the_mean_size": 7.4, "mean_absolute_difference_in_changes_between_members_as_percent_of_their_mean_size": 72.2}, "HSE06 against r²SCAN+rVV10": {"on_each_member's_sign": {"agree": 6, "disagree": 0}, "on_each_pair's_order": {"agree": 10, "disagree": 0, "too_close_to_tell": 5}, "mean_difference": 0.148, "mean_absolute_difference_as_percent_of_the_mean_size": 8.7, "mean_absolute_difference_in_changes_between_members_as_percent_of_their_mean_size": 36.1}}}, {"quantity": "the rise of the vacuum level over the slab's inside, in eV", "methods_and_checks": [{"for": ["0.8 per nm², or 1/8 for each (1×1) cell of the unreconstructed face"], "about": "r²SCAN+rVV10, on the lowest structures that a search on learned potentials and DFT's relaxations found. A mean or a change counts from the starting surface. RPBE, rev-vdW-DF2 and HSE06 are single points on the r²SCAN+rVV10 structures and lattice, and of those only rev-vdW-DF2 has dispersion. The cell keeps the untreated lattice, so a modified layer can be strained. Energies have no zero-point, thermal or spin–orbit terms, and none is a barrier. Against measurements, r²SCAN+rVV10 overbound atoms on metals by a mean 12% of their bonds (28% for halogens), where RPBE erred by 5%, and its shifts of levels were off by 38%. Both missed our marks. No binding energy was checked on a semiconductor."}, {"for": ["1.6 per nm², or 1/4 for each (1×1) cell of the unreconstructed face", "3.1 per nm², or 1/2 for each (1×1) cell of the unreconstructed face", "6.3 per nm², or 1 for each (1×1) cell of the unreconstructed face", "9.4 per nm², or 3/2 for each (1×1) cell of the unreconstructed face", "12.5 per nm², or 2 for each (1×1) cell of the unreconstructed face"], "about": "r²SCAN+rVV10, on the lowest structures that a search on learned potentials and DFT's relaxations found. A mean or a change counts from the starting surface. RPBE, rev-vdW-DF2 and HSE06 are single points on the r²SCAN+rVV10 structures and lattice, and of those only rev-vdW-DF2 has dispersion. The cell keeps the untreated lattice, so a modified layer can be strained. Energies have no zero-point, thermal or spin–orbit terms, and none is a barrier. Against measurements, r²SCAN+rVV10 overbound atoms on metals by a mean 12% of their bonds (28% for halogens), where RPBE erred by 5%, and its shifts of levels were off by 38%. Both missed our marks. No binding energy was checked on a semiconductor. A rebuilt layer's shift of levels depends on the structure that its search ended in, which all the methods share. In 76 such layers a second search moved it by a mean 22% (0.24 eV) in r²SCAN+rVV10, and by up to 2 eV, with a change of sign. It moved 78 plain overlayers' shifts by a mean 4%, and seven of those by 0.05 to 0.5 eV."}], "members": [{"member": "0.8 per nm², or 1/8 for each (1×1) cell of the unreconstructed face", "r²SCAN+rVV10": 0.22, "RPBE": 0.24, "rev-vdW-DF2": 0.24, "HSE06": 0.25}, {"member": "1.6 per nm², or 1/4 for each (1×1) cell of the unreconstructed face", "r²SCAN+rVV10": 0.09, "RPBE": 0.1, "rev-vdW-DF2": 0.09, "HSE06": 0.11}, {"member": "3.1 per nm², or 1/2 for each (1×1) cell of the unreconstructed face", "r²SCAN+rVV10": 0.89, "RPBE": 0.91, "rev-vdW-DF2": 0.92, "HSE06": 0.94}, {"member": "6.3 per nm², or 1 for each (1×1) cell of the unreconstructed face", "r²SCAN+rVV10": 0.79, "RPBE": 0.83, "rev-vdW-DF2": 0.85, "HSE06": 0.88}, {"member": "9.4 per nm², or 3/2 for each (1×1) cell of the unreconstructed face", "r²SCAN+rVV10": 1.29, "RPBE": 1.3, "rev-vdW-DF2": 1.31, "HSE06": 1.42}, {"member": "12.5 per nm², or 2 for each (1×1) cell of the unreconstructed face", "r²SCAN+rVV10": 0.97, "RPBE": 1.01, "rev-vdW-DF2": 0.97, "HSE06": 1.09}], "agreement": {"margin": 0.03, "all methods": {"on_each_member's_sign": {"agree": 6, "disagree": 0}, "on_each_pair's_order": {"agree": 15, "disagree": 0}}, "RPBE against r²SCAN+rVV10": {"on_each_member's_sign": {"agree": 6, "disagree": 0}, "on_each_pair's_order": {"agree": 15, "disagree": 0}, "mean_difference": 0.0233, "mean_absolute_difference_as_percent_of_the_mean_size": 3.3, "mean_absolute_difference_in_changes_between_members_as_percent_of_their_mean_size": 2.9}, "rev-vdW-DF2 against r²SCAN+rVV10": {"on_each_member's_sign": {"agree": 6, "disagree": 0}, "on_each_pair's_order": {"agree": 15, "disagree": 0}, "mean_difference": 0.0217, "mean_absolute_difference_as_percent_of_the_mean_size": 3.1, "mean_absolute_difference_in_changes_between_members_as_percent_of_their_mean_size": 4.7}, "HSE06 against r²SCAN+rVV10": {"on_each_member's_sign": {"agree": 6, "disagree": 0}, "on_each_pair's_order": {"agree": 15, "disagree": 0}, "mean_difference": 0.0733, "mean_absolute_difference_as_percent_of_the_mean_size": 10.4, "mean_absolute_difference_in_changes_between_members_as_percent_of_their_mean_size": 10.3}}}, {"quantity": "the energy to take off Ge(g), in eV", "methods_and_checks": ["r²SCAN+rVV10. Each value is one local removal from the lowest structure that a search found, with ligands from within 5 Å. What stays behind was only relaxed, so a value is an upper bound, and can jump by several eV between members with the atom that was within reach and how well its hole heals. All the methods share those structures, so their agreement doesn't make such a jump a trend in etching. None has been checked against a measurement. RPBE, rev-vdW-DF2 and HSE06 are single points on the r²SCAN+rVV10 structures and lattice, and of those only rev-vdW-DF2 has dispersion. The cell keeps the untreated lattice, so a modified layer can be strained. Energies have no zero-point, thermal or spin–orbit terms, and none is a barrier."], "members": [{"member": "0.8 per nm², or 1/8 for each (1×1) cell of the unreconstructed face", "note": "Bonds cut: 3 Ge–Ge and 1 Ge–S. With the rest in its lowest known form it would be 3.49 eV in r²SCAN+rVV10.", "r²SCAN+rVV10": 4.02, "RPBE": 3.12, "rev-vdW-DF2": 3.55, "HSE06": 3.75}, {"member": "1.6 per nm², or 1/4 for each (1×1) cell of the unreconstructed face", "note": "Bonds cut: 2 Ge–Ge and 1 Ge–S.", "r²SCAN+rVV10": 4.56, "RPBE": 3.63, "rev-vdW-DF2": 4.21, "HSE06": 4.33}, {"member": "3.1 per nm², or 1/2 for each (1×1) cell of the unreconstructed face", "note": "Bonds cut: 3 Ge–Ge.", "r²SCAN+rVV10": 4.99, "RPBE": 4.09, "rev-vdW-DF2": 4.59, "HSE06": 4.68}, {"member": "6.3 per nm², or 1 for each (1×1) cell of the unreconstructed face", "note": "Bonds cut: 2 Ge–Ge and 1 Ge–S.", "r²SCAN+rVV10": 4.9, "RPBE": 3.92, "rev-vdW-DF2": 4.44, "HSE06": 4.67}, {"member": "9.4 per nm², or 3/2 for each (1×1) cell of the unreconstructed face", "note": "Bonds cut: 2 Ge–Ge and 2 Ge–S.", "r²SCAN+rVV10": 5.15, "RPBE": 4.24, "rev-vdW-DF2": 4.69, "HSE06": 4.87}, {"member": "12.5 per nm², or 2 for each (1×1) cell of the unreconstructed face", "note": "Bonds cut: 3 Ge–S.", "r²SCAN+rVV10": 4.61, "RPBE": 4.19, "rev-vdW-DF2": 4.46, "HSE06": 4.4}], "agreement": {"margin": 0.03, "all methods": {"on_each_member's_sign": {"agree": 6, "disagree": 0}, "on_each_pair's_order": {"agree": 12, "disagree": 2, "too_close_to_tell": 1}}, "RPBE against r²SCAN+rVV10": {"on_each_member's_sign": {"agree": 6, "disagree": 0}, "on_each_pair's_order": {"agree": 13, "disagree": 2}, "mean_difference": -0.84, "mean_absolute_difference_as_percent_of_the_mean_size": 17.9, "mean_absolute_difference_in_changes_between_members_as_percent_of_their_mean_size": 40.1}, "rev-vdW-DF2 against r²SCAN+rVV10": {"on_each_member's_sign": {"agree": 6, "disagree": 0}, "on_each_pair's_order": {"agree": 14, "disagree": 0, "too_close_to_tell": 1}, "mean_difference": -0.382, "mean_absolute_difference_as_percent_of_the_mean_size": 8.1, "mean_absolute_difference_in_changes_between_members_as_percent_of_their_mean_size": 27.5}, "HSE06 against r²SCAN+rVV10": {"on_each_member's_sign": {"agree": 6, "disagree": 0}, "on_each_pair's_order": {"agree": 14, "disagree": 0, "too_close_to_tell": 1}, "mean_difference": -0.255, "mean_absolute_difference_as_percent_of_the_mean_size": 5.4, "mean_absolute_difference_in_changes_between_members_as_percent_of_their_mean_size": 9.5}}}, {"quantity": "the energy to take off GeS(g), in eV", "methods_and_checks": ["r²SCAN+rVV10. Each value is one local removal from the lowest structure that a search found, with ligands from within 5 Å. What stays behind was only relaxed, so a value is an upper bound, and can jump by several eV between members with the atom that was within reach and how well its hole heals. All the methods share those structures, so their agreement doesn't make such a jump a trend in etching. None has been checked against a measurement. RPBE, rev-vdW-DF2 and HSE06 are single points on the r²SCAN+rVV10 structures and lattice, and of those only rev-vdW-DF2 has dispersion. The cell keeps the untreated lattice, so a modified layer can be strained. Energies have no zero-point, thermal or spin–orbit terms, and none is a barrier."], "members": [{"member": "0.8 per nm², or 1/8 for each (1×1) cell of the unreconstructed face", "note": "Bonds cut: 3 Ge–Ge and 2 Ge–S. It had none of its 1 ligand, and took 1 from other atoms.", "r²SCAN+rVV10": 3.44, "RPBE": 1.86, "rev-vdW-DF2": 2.52, "HSE06": 3.13}, {"member": "1.6 per nm², or 1/4 for each (1×1) cell of the unreconstructed face", "note": "Bonds cut: 1 Ge–Ge and 1 Ge–S. It had 1 of its 1 ligand already.", "r²SCAN+rVV10": 1.93, "RPBE": 1.17, "rev-vdW-DF2": 1.66, "HSE06": 1.62}, {"member": "3.1 per nm², or 1/2 for each (1×1) cell of the unreconstructed face", "note": "Bonds cut: 2 Ge–Ge and 2 Ge–S. It had 1 of its 1 ligand already.", "r²SCAN+rVV10": 3.01, "RPBE": 1.65, "rev-vdW-DF2": 2.3, "HSE06": 2.65}, {"member": "6.3 per nm², or 1 for each (1×1) cell of the unreconstructed face", "note": "Bonds cut: 2 Ge–Ge and 2 Ge–S. It had 1 of its 1 ligand already.", "r²SCAN+rVV10": 2.59, "RPBE": 1.06, "rev-vdW-DF2": 1.9, "HSE06": 2.14}, {"member": "9.4 per nm², or 3/2 for each (1×1) cell of the unreconstructed face", "note": "Bonds cut: 2 Ge–Ge and 2 Ge–S. It had 1 of its 1 ligand already.", "r²SCAN+rVV10": 3.02, "RPBE": 1.75, "rev-vdW-DF2": 2.45, "HSE06": 2.63}, {"member": "12.5 per nm², or 2 for each (1×1) cell of the unreconstructed face", "note": "Bonds cut: 3 Ge–S. It had 1 of its 1 ligand already.", "r²SCAN+rVV10": 2.42, "RPBE": 1.94, "rev-vdW-DF2": 2.18, "HSE06": 2.28}], "agreement": {"margin": 0.03, "all methods": {"on_each_member's_sign": {"agree": 6, "disagree": 0}, "on_each_pair's_order": {"agree": 9, "disagree": 5, "too_close_to_tell": 1}}, "RPBE against r²SCAN+rVV10": {"on_each_member's_sign": {"agree": 6, "disagree": 0}, "on_each_pair's_order": {"agree": 9, "disagree": 5, "too_close_to_tell": 1}, "mean_difference": -1.16, "mean_absolute_difference_as_percent_of_the_mean_size": 42.5, "mean_absolute_difference_in_changes_between_members_as_percent_of_their_mean_size": 80.9}, "rev-vdW-DF2 against r²SCAN+rVV10": {"on_each_member's_sign": {"agree": 6, "disagree": 0}, "on_each_pair's_order": {"agree": 13, "disagree": 1, "too_close_to_tell": 1}, "mean_difference": -0.567, "mean_absolute_difference_as_percent_of_the_mean_size": 20.7, "mean_absolute_difference_in_changes_between_members_as_percent_of_their_mean_size": 49.5}, "HSE06 against r²SCAN+rVV10": {"on_each_member's_sign": {"agree": 6, "disagree": 0}, "on_each_pair's_order": {"agree": 13, "disagree": 1, "too_close_to_tell": 1}, "mean_difference": -0.327, "mean_absolute_difference_as_percent_of_the_mean_size": 11.9, "mean_absolute_difference_in_changes_between_members_as_percent_of_their_mean_size": 18.8}}}, {"quantity": "the mean energy of H₂S(g) → S(surface) + H₂(g), with the RPA, in eV", "methods_and_checks": ["r²SCAN+rVV10, as for the other mean energy. The RPA is exact exchange and the random-phase approximation's correlation on PBEsol's orbitals, in the DFT code, as single points without spin on the r²SCAN+rVV10 structures, and rSE adds renormalised single excitations. The slabs have one shifted k-point, or 2×2 where that needed a large correction, and 10 Å or more of vacuum, and the response a cutoff of 200 eV, with the DFT code's own corrections for the mesh and that cutoff. A 2×2 mesh moved three such energies by at most 2%, and six with large corrections by 1 to 22% (about 0.02 eV at most). 400 eV moved three on Si(100) by about 1%. These values haven't been checked against measurements."], "members": [{"member": "0.8 per nm², or 1/8 for each (1×1) cell of the unreconstructed face", "r²SCAN+rVV10": -0.83, "RPA": -0.74, "RPA+rSE": -0.85}, {"member": "1.6 per nm², or 1/4 for each (1×1) cell of the unreconstructed face", "r²SCAN+rVV10": -0.92, "RPA": -0.84, "RPA+rSE": -0.96}, {"member": "3.1 per nm², or 1/2 for each (1×1) cell of the unreconstructed face", "r²SCAN+rVV10": -0.96, "RPA": -0.9, "RPA+rSE": -1.09}, {"member": "6.3 per nm², or 1 for each (1×1) cell of the unreconstructed face", "r²SCAN+rVV10": -1.03, "RPA": -0.96, "RPA+rSE": -1.14}, {"member": "9.4 per nm², or 3/2 for each (1×1) cell of the unreconstructed face", "r²SCAN+rVV10": -0.88, "RPA": -0.81, "RPA+rSE": -0.98}, {"member": "12.5 per nm², or 2 for each (1×1) cell of the unreconstructed face", "r²SCAN+rVV10": -0.77, "RPA": -0.7, "RPA+rSE": -0.85}], "agreement": {"margin": 0.03, "all methods": {"on_each_member's_sign": {"agree": 6, "disagree": 0}, "on_each_pair's_order": {"agree": 13, "disagree": 0, "too_close_to_tell": 2}}, "RPA against r²SCAN+rVV10": {"on_each_member's_sign": {"agree": 6, "disagree": 0}, "on_each_pair's_order": {"agree": 14, "disagree": 0, "too_close_to_tell": 1}, "mean_difference": 0.0733, "mean_absolute_difference_as_percent_of_the_mean_size": 8.2, "mean_absolute_difference_in_changes_between_members_as_percent_of_their_mean_size": 10.4}, "RPA+rSE against r²SCAN+rVV10": {"on_each_member's_sign": {"agree": 6, "disagree": 0}, "on_each_pair's_order": {"agree": 13, "disagree": 0, "too_close_to_tell": 2}, "mean_difference": -0.08, "mean_absolute_difference_as_percent_of_the_mean_size": 8.9, "mean_absolute_difference_in_changes_between_members_as_percent_of_their_mean_size": 45.1}}}]}